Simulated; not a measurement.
{"step": "Al(N(CH3)2)3* → Al(N(CH3)2)2* + N(CH3)2*", "covered_by": "(Cp)*, 6 in the cell, or 3.3 a nm²", "abbreviations": {"Cp": "cyclopentadienyl, C5H5"}, "face": "θ-CuAl₂(001)", "about": "Part of a network of reactions for the thermal atomic layer deposition of CuAl2 on itself. The slab was cut from the crystal at rev-vdW-DF2's lattice (a = 6.044, c = 4.870 Å), and is 7.1 Å thick, with its lowest 55% of atoms held and Al outermost. In rev-vdW-DF2 it had the lowest surface energy of 29 endings of 9 low-index faces that aren't polar, each in its smallest cell, at chemical potentials midway between those of the film's equilibria with its two neighbouring solids. In rev-vdW-DF2's tests of this slab with Cl, CO and an adatom, a finer k-mesh than the energies' moved an energy of adsorption by up to 0.07 eV (5.8%), a wider cell (where the site was the same) by 0.02 eV (1.8%), and more held layers by 0.10 eV (8.0%), where the percentages are of those energies' mean size. The film is taken to be this form of the crystal, though it may grow in another, or be amorphous.", "method": "Plane-wave PAW DFT in our DFT code. rev-vdW-DF2 made the structures and vibrations, from starts that learned potentials proposed, and r²SCAN+rVV10, optB88-vdW and RPBE are single points on those structures. optB88-vdW is close kin to rev-vdW-DF2, so their agreement shows little. RPBE has no dispersion, so it binds large fragments too weakly, to the slab and to each other. A star marks what is adsorbed. Energies are electronic, with no zero-point energy unless they say so. PET-MAD ran with D3 dispersion. The slab is Al80Cu30, with its lowest 60 atoms held, in a cell of 1.83 nm² by 27.5 Å, with a dipole correction. Its k-mesh is 2×2 shifted for structures and 3×3 for energies, which are extrapolated from a Gaussian smearing of 0.2 eV. Each energy had a search for lower electronic states. rev-vdW-DF2's also tested for a magnet, and the other methods have spin only where it found one. In a bond or a structure the slab's atoms are marked (s) and the layer's (l), and z is from the slab's highest atom under the layer alone. Atoms count as bonded within 1.22 times the sum of their covalent radii plus 0.1 Å, and hollows of different stacking aren't told apart. Wavenumbers are with the slab held still, so by the reduced mass the stretch of a bond to one of its atoms is too low, by up to about half where that atom is much the lighter. The layer is held still too, so the stretch of a heavy atom's bond to one of its light atoms can be several times too low. The layer's copies are spectators, and whatever the equation names is added to them. Every structure has that same count, which stay whole on the slab but are arranged anew, and its energy is taken against the layer alone, as its own search arranged it, which needn't be the lowest way. What is added can squeeze the spectators into the rest of a small cell, which can cost more than on a wide face at this coverage. Only a metal atom that is added, bare or in a complex, may bond to spectators, and not if one of its ligands is their like. Any other bond to one counts as another species, and so as another step. Whether such a layer would form, or last at a process's temperature, isn't tested here. Each reactant and product is at its lowest found, in a cell of its own with the whole layer. But Al(N(CH3)2)3* was sought by landing the free molecule, so a lower form may lie behind a barrier. A path may pass through such a form, and the values still count from the given one.", "the_layer_alone_in_rev-vdW-DF2": {"copies_by_their_bonds": {"C to 1 Al (×3)": 3, "C to 1 Al": 2, "C to 1 Al (×2)": 1}}, "search": "The learned potential PET-MAD began 18 scans and 40 guesses with the bonds half made, tried tops in 80 further arrangements of the spectators, and refined the lowest. DFT tried 3 of its lowest paths, and a lower one may exist. Moves between sites, of the spectators too, are taken to be faster than the step.", "known_errors": ["Against 15 barriers of small molecules on Ru, Rh, Ir and NiAl, derived from measurements (three are those of functionals that match molecular beams, one of them RPBE), the mean absolute error was 0.41 eV (46% of the mean size) in rev-vdW-DF2, 0.50 (55%) in r²SCAN+rVV10, 0.35 (39%) in optB88-vdW and 0.16 (18%) in RPBE. On average rev-vdW-DF2 put the 7 from the gas 0.56 eV (77%) too low, the 5 splittings on the surface 0.29 eV (31%) too low and the 3 recombinations 0.28 eV (22%) too high. In rev-vdW-DF2, 29 differences between them of over 0.2 eV (0.87 on average) were 58% off, and 86% had the right sign. So rev-vdW-DF2 missed our pass mark (0.2 eV and 25%, with differences under 50% off and 85% right in sign). RPBE met it. Trends between faces are barely tested. No measured case had a halogen, a precursor or a large ligand, or was on Mo or a silicide.", "In all 26 whole reactions that were checked against tabulated enthalpies (of metal halides, carbonyls and RuO₄), all four methods put the way from the gaseous precursor to the film too far uphill, by a mean 1.6 to 1.9 eV a molecule (47% to 57% of the mean size). Their spread doesn't show this error, and how it's shared among the steps is unknown.", "That check is of clean faces. Among spectators only two values were checked, water's binding among O on Ru and CO's barrier to burning among O on Rh (with 0.44 of a layer, against the measured 0.5), and the mean absolute error was 0.18 eV (20% of the mean size) in rev-vdW-DF2, 0.33 (37%) in r²SCAN+rVV10, 0.18 (21%) in optB88-vdW and 0.27 (30%) in RPBE. These are too few for a pass.", "A lower arrangement may exist. A fragment that is no step's reactant has seldom had such a start.", "Of 161 random states and tops on covered faces, a search twice as long from another seed found one lower by over 0.1 eV for 29 (18%), by 1.12 eV at most, and only a higher one for 25. It found one for 1 of the 2 that had none.", "In 14 random cases with no spin in the narrower cells, VASP's r²SCAN+rVV10 gave the saddles' heights over their two ends within 0.008 eV of this program's on average (1.0% of their mean size), and 0.04 eV at worst."], "outcome": "The top is a saddle that was converged on DFT's forces, with a negative curvature along its mode. DFT relaxations from its two sides gave the structures before and after it. Those could stop at 0.05 eV/Å, so either may be a shelf and no true minimum.", "top_above_the_reactants_eV": {"covered": {"rev-vdW-DF2": 1.62, "r²SCAN+rVV10": 1.88, "optB88-vdW": 1.5, "RPBE": 2.38, "range": "0.88 eV, 48% of their mean size (0.38 eV without RPBE)"}, "clean": {"rev-vdW-DF2": 0.87, "r²SCAN+rVV10": 1.09, "optB88-vdW": 0.84, "RPBE": 0.59}}, "top_above_the_free_molecule_eV": {"covered": {"rev-vdW-DF2": 0.72, "r²SCAN+rVV10": 0.9, "optB88-vdW": 0.32, "RPBE": 2.92, "range": "2.60 eV, 214% of their mean size (0.58 eV without RPBE)", "signs": "agree"}, "clean": {"rev-vdW-DF2": -1.82, "r²SCAN+rVV10": -1.83, "optB88-vdW": -1.95, "RPBE": -0.48}}, "rise_of_the_top_from_the_clean_face_eV": {"rev-vdW-DF2": 2.53, "r²SCAN+rVV10": 2.73, "optB88-vdW": 2.27, "RPBE": 3.4, "range": "1.13 eV, 41% of their mean size (0.46 eV without RPBE)", "signs": "agree"}, "rates": {"about": "By transition-state theory, at kT/h over the highest in free energy of the top and the two sides, with no tunnelling, diffusion or count of equivalent paths. Where two fragments meet, a constant is per site, and is to be multiplied by both coverages. The adsorbate's atoms vibrate harmonically on a rigid slab, with imaginary modes and those under 50 cm⁻¹ raised to that, which understates the entropy of what is loosely bound. They leave out the layer's own vibrations and the entropy of its arrangements. The products apart have no energy here, so no rise to them is counted.", "°C": [200, 300, 400], "forward": {"rev-vdW-DF2_zero_point_change_to_the_top_eV": 0.04, "rev-vdW-DF2_prefactor_over_the_top_at_300_°C_per_s": "6.9e+10", "log10_rate_constant_per_s": {"rev-vdW-DF2": [-6.9, -3.8, -1.6], "r²SCAN+rVV10": [-9.6, -6.1, -3.6], "optB88-vdW": [-5.5, -2.7, -0.7], "RPBE": [-14.9, -10.5, -7.3], "range": [9.4, 7.8, 6.6], "range_without_RPBE": [4.1, 3.4, 2.9]}}, "from_the_gas": {"about": "Of an ideal gas that is trapped at every collision, and then either leaves or takes this step, on 15 sites a nm². It assumes a free way to where the path begins, which may be a ready hole in the layer, so the real chance may be orders of magnitude lower.", "collisions_per_site_and_s_at_10_Pa": [6400.0, 5800.0, 5400.0], "log10_chance_per_collision_if_the_way_in_is_free": {"rev-vdW-DF2": [-15.0, -13.5, -12.4], "r²SCAN+rVV10": [-16.9, -15.1, -13.7], "optB88-vdW": [-10.8, -10.0, -9.4], "RPBE": [-38.5, -32.9, -28.9], "range": [27.7, 22.9, 19.5], "range_without_RPBE": [6.1, 5.1, 4.3]}}}, "in_rev-vdW-DF2": {"apart": {"Al(N(CH3)2)3*": "it lies clear of the slab"}, "along_the_path": {"before": {"eV_against_the_top_on_the_structures_mesh": -0.35, "parting_Al1–N6_Å": 2.03, "bonded": "N to 1 Al; Al to a spectator's C"}, "top": {"eV_against_the_top_on_the_structures_mesh": 0.0, "parting_Al1–N6_Å": 2.88, "bonded": "N to 1 Al; Al to a spectator's C"}, "after": {"eV_against_the_top_on_the_structures_mesh": -0.63, "parting_Al1–N6_Å": 5.08, "bonded": "N to 1 Al; Al to a spectator's C (×2)"}}, "at_the_top": {"bonds_to_the_slab_Å": {"N6–Al(s)": [1.97]}, "own_bonds_Å": {"C2–N6": 1.49, "N6–C7": 1.48, "Al1–N15": 1.8, "C11–N15": 1.45, "N15–C16": 1.45, "Al1–N24": 1.81, "C20–N24": 1.46, "N24–C25": 1.45}, "bader_charge_e": -0.03, "bader_charges_e": {"Al1": 2.33, "C2": 0.29, "N6": -1.34, "C7": 0.29, "C11": 0.36, "N15": -1.4, "C16": 0.36, "C20": 0.34, "N24": -1.4, "C25": 0.36}, "work_function_eV": {"the_layer_alone": 4.12, "with_it": 4.09}, "wavenumbers_cm-1": "118i 44 68 75 100 111 133 136 146 166 176 191 197 205 217 240 243 257 262 270 275 295 316 326 342 392 424 480 598 659 876 971 976 1014 1052 1055 1075 1078 1081 1082 1116 1118 1124 1148 1157 1180 1252 1259 1384 1388 1393 1408 1415 1415 1415 1421 1422 1426 1434 1439 1440 1447 1450 1454 1465 1469 2827 2831 2842 2851 2871 2885 2893 2895 2904 2913 2945 2965 2969 2970 2980 2991 3027 3039", "to_the_nearest_spectators_Å": ["Al1–C(l) 2.03", "H10–H(l) 1.76", "H27–H(l) 2.20"], "structure_Å": "Al1 0.00 0.00 3.86; C2 0.63 -3.34 2.97; H3 1.17 -2.88 3.81; H4 -0.02 -4.13 3.38; H5 1.38 -3.83 2.34; N6 -0.16 -2.35 2.20; C7 -1.57 -2.46 2.64; H8 -1.67 -2.28 3.73; H9 -2.21 -1.71 2.14; H10 -2.00 -3.45 2.43; C11 1.30 -1.40 6.04; H12 2.29 -1.90 6.02; H13 1.12 -1.08 7.09; H14 0.53 -2.16 5.80; N15 1.25 -0.29 5.11; C16 2.13 0.79 5.54; H17 2.17 1.60 4.79; H18 3.17 0.44 5.69; H19 1.79 1.24 6.49; C20 -1.82 0.05 6.00; H21 -0.85 0.05 6.50; H22 -2.41 0.90 6.39; H23 -2.36 -0.88 6.29; N24 -1.66 0.16 4.55; C25 -2.97 0.27 3.93; H26 -3.52 1.14 4.33; H27 -2.90 0.38 2.84; H28 -3.60 -0.63 4.14; Al(s) 0.01 -2.44 0.24; C(l) 0.53 0.97 2.16; H(l) -2.58 -5.06 2.02; H(l) -5.03 0.39 2.30"}}, "notes": ["Al(N(CH3)2)3* is bound differently on the clean face (Al to 3 Al; N to 1 Al (×2)), so the two faces' values are of unlike states.", "The two faces' tops are bound in unlike ways, so their difference includes a change of path.", "In RPBE the reactant lies above the free molecule at this structure, so barriers and rates from that state mean little there."], "notes_on_the_results": {"doubts": ["The top, with the layer, moves an atom of the slab by about 0.9 Å, so it doesn't simply lie on the face as that was cut."]}, "run_times": ["a search for a fragment's layers with the learned potential PET-MAD (260 atoms): 10,960 s on 16 vCPUs (AMD EPYC).", "anneals by molecular dynamics, and relaxations with a learned potential, and not DFT (170 atoms): 39 s on one shared H100.", "relaxations with a learned potential, and not DFT (170 atoms): 2 s on one shared H100.", "rev-vdW-DF2 relaxation of a slab in our DFT code, 5 runs (170 atoms): 253 to 529 s each on 16 vCPUs (AMD EPYC).", "rev-vdW-DF2 single point on a slab in our DFT code, with a search for lower electronic states, 3 runs (170 atoms): 78 to 328 s each on 16 vCPUs (AMD EPYC, Intel Xeon).", "a search for a fragment's poses with the learned potential PET-MAD (138 atoms): 2,027 s on 16 vCPUs (AMD EPYC).", "a search for a step's saddles with the learned potential PET-MAD, 2 runs (138 to 198 atoms): 1,009 to 4,179 s each on 16 vCPUs (AMD EPYC, Intel Xeon).", "a search for a fragment's poses among spectators with the learned potential PET-MAD (198 atoms): 3,185 s on 16 vCPUs (Intel Xeon).", "rev-vdW-DF2 search for a saddle and its ends in our DFT code, with the learned potential PET-MAD choosing the steps (198 atoms): 1,814 s on 16 vCPUs (AMD EPYC).", "r²SCAN+rVV10 single point on a slab in our DFT code, with a search for lower electronic states, 2 runs (170 to 198 atoms): 218 to 692 s each on 16 vCPUs (AMD EPYC, Intel Xeon).", "optB88-vdW single point on a slab in our DFT code, with a search for lower electronic states, 2 runs (170 to 198 atoms): 145 to 268 s each on 16 vCPUs (Intel Xeon).", "RPBE single point on a slab in our DFT code, with a search for lower electronic states, 2 runs (170 to 198 atoms): 87 to 327 s each on 16 vCPUs (AMD EPYC, Intel Xeon).", "a run of our DFT code that needed more memory (198 atoms): 273 s on 16 vCPUs (AMD EPYC).", "rev-vdW-DF2 single point on a slab in our DFT code, with a search for lower electronic states (198 atoms): 262 s on 32 vCPUs (Intel Xeon).", "rev-vdW-DF2 force constants of an adsorbate by finite differences in our DFT code, 5 runs (198 atoms): 711 to 2,084 s each on 16 vCPUs (AMD EPYC, Intel Xeon)."]}